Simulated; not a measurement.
{"formula": "SrCuSeF", "space_group": "P4/nmm", "property": "doping limits", "method": {"name": "r²SCAN supercells of the charged native defects, at one k-point, corrected for their size, and set against HSE06's band edges", "program": "VASP 6.6.1, with our DFT code for the band edges and the permittivity, and pydefect 0.10.1 for the correction", "known_error": "Where two crystals' limits differed by 0.75 eV or more, the one with the lower value had reached the higher measured carrier density in 26 of 26 p-type pairs, mostly against three oxides, and 36 of 47 n-type ones, and in wide gaps the limits can be too hopeful by 0.7 eV or more."}, "notes": ["The limits are from vacancies of Sr, Cu, Se and F; interstitial Sr, Cu, Se and F; the antisites F on Se, F on Sr, F on Cu, Se on Sr, Se on Cu, Sr on F, Sr on Se, Sr on Cu, Cu on F, Cu on Se, Se on F and Cu on Sr. Net charges are in brackets, with any spin. With its electrons paired, each is taken at its usual charges, or, if it has none, at growing charges of both signs, up to one that is too great for it, and beyond 4 only as far as its ions' full charges lead. Unpaired electrons are tried where one of those states has a level for them. A listed state needn't be the defect's stable one anywhere in the gap, and at a high charge may include carriers that the host traps beside it. The supercell has 64 atoms, and its images lie 11.5 Å apart. There, at one mean-value k-point, away from Γ, VASP relaxed 101 defect structures with PBEsol, and then, with r²SCAN, each defect's best at each charge that it held. A relaxation stops, often at its first step in the second functional, once it is predicted to gain under 4 meV more in the first or 8 meV in the second, and that gain is counted. One that runs out of steps may have up to 50 meV left. The size correction (after Kumagai and Oba) uses a static permittivity of 11.5 to 12.7 by axis.", "A limit is the Fermi level at which the first of these native defects costs nothing, and says nothing of whether a dopant dissolves or is shallow. The growth may be as rich in F as the element is at 0 K, and isn't limited by the hot gas.", "Aligned by the mean electrostatic potential, HSE06's valence-band top lies 0.64 eV below r²SCAN's, and its conduction-band bottom 0.09 eV above r²SCAN's, whose gap is 1.76 eV with the supercell's settings. HSE06 can make a gap this wide too narrow, and both limits too hopeful. In our tests the limits were up to 0.7 eV too hopeful in main-group oxides and nitrides, and the gaps fell shortest in salts, while those of titanates and a tantalate were about right. The chemical potentials are bounded by the crystal's competing phases, calculated in our DFT code with r²SCAN at 0 K. Any lower form of its own formula is ignored.", "The remaining notes are on the crystal's structure and ground state.", "r²SCAN puts Cu's and Ag's filled d levels too high, so such a compound's gap is typically 0.6 to 1.1 eV too narrow, and can close."], "structure": {"origin_choice": 2, "cell": {"a": 4.05, "c": 8.846}, "sites": [["Sr", "2c", 0.25, 0.25, 0.3392], ["Cu", "2a", 0.75, 0.25, 0], ["Se", "2c", 0.25, 0.25, 0.8318], ["F", "2b", 0.75, 0.25, 0.5]], "relaxed_in": "r²SCAN", "starting_structure": "a calculated one from the Materials Project"}, "values": {"host_band_gap_eV": 2.49, "p_type_limit_above_valence_band_eV": null, "n_type_limit_below_conduction_band_eV": 1.69, "growth_for_these_limits": "the best for each doping"}, "ground_state": {"method": "r²SCAN", "program": "our DFT code", "energy_above_hull_meV_per_atom": 0, "magnetic_order": "none"}, "notes_on_the_results": {"notes": ["p-type limit: not settled, since a calculation gave no energy for interstitial F (+), which might pin first. The structures that did settle put it at −0.95 eV or more, counted from the valence-band top into the gap. Only with the Fermi level at that value would the Se vacancy (2+) cost nothing. This is with chemical potentials, counted from the elements at 0 K, of −4.53 eV for Sr, −0.18 eV for Cu, −0.22 eV for Se and −4.10 eV for F, in equilibrium with solid SrF₂ from the Materials Project, solid SrSe from the Materials Project and solid CuSe from our own calculations. The limit depends on how stable solid CuSe really is, for which only a predicted structure was used.", "In that growth, with the Fermi level at the valence-band top, the formation energies, in the order in which the donors would pin it, are 1.89 eV for the Se vacancy (2+), 0.99 eV for the F vacancy (+), 1.08 eV for interstitial Cu (+), 1.56 eV for F on Se (+), 7.00 eV for Sr on Se (4+), 3.60 eV for Cu on F (2+), 1.84 eV for Se on Cu (+), 6.42 eV for Sr on F (3+), 2.44 eV for Cu on Se (+), 5.00 eV for interstitial Sr (2+), 2.98 eV for Sr on Cu (+), 6.60 eV for Sr on Se (2+), 7.97 eV for Sr on F (2+, spin 1/2), 4.30 eV for Cu on F (+, spin 1/2), 6.61 eV for interstitial Sr (+, spin 1/2), 8.24 eV for Sr on Se (+, spin 1/2) and 10.03 eV for Sr on F (+). Where a defect costs more at a greater charge, by these energies it never takes that charge with the Fermi level in the gap. Around the Se vacancy (2+), its 4 nearest Cu (at first 2.51 Å away) move about 0.55 Å outwards.", "n-type limit: 1.69 eV, counted from the conduction-band bottom into the gap. With the Fermi level there, the Cu vacancy (−) costs nothing. This is in the growth that favours n-type doping most, with chemical potentials, counted from the elements at 0 K, of −4.16 eV for Sr, 0.00 eV for Cu, −0.59 eV for Se and −4.28 eV for F, in equilibrium with elemental Cu, solid SrF₂ from the Materials Project and solid SrSe from the Materials Project.", "In that growth, with the Fermi level at the conduction-band bottom, the formation energies, in the order in which the acceptors would pin it, are −1.69 eV for the Cu vacancy (−), −2.14 eV for the Sr vacancy (2−), −1.40 eV for F on Sr (3−), −0.55 eV for F on Cu (2−), −0.89 eV for Se on Sr (4−), −0.52 eV for Se on Sr (3−, spin 1/2), 0.11 eV for Cu on Sr (2−, spin 1/2), 0.07 eV for Cu on Sr (−), 0.39 eV for Se on Sr (2−), 0.22 eV for interstitial F (−), 1.94 eV for interstitial Se (2−), 3.39 eV for Cu on Se (3−, spin 1), 2.29 eV for the Se vacancy (2−), 1.32 eV for F on Cu (−, spin 1/2), 2.95 eV for Cu on Se (2−, spin 1/2), 1.55 eV for Se on F (−), 1.85 eV for Se on Sr (−, spin 1/2), 2.25 eV for the Se vacancy (−, spin 1/2), 2.35 eV for interstitial Se (−, spin 1/2), 2.71 eV for Cu on Se (−), 2.98 eV for the F vacancy (−), 9.76 eV for Sr on Se (2−) and 9.50 eV for Sr on Se (−, spin 1/2). Where a defect costs more at a greater charge, by these energies it never takes that charge with the Fermi level in the gap. For Sr on F (−) there is only a rough estimate from PBEsol, by which it would pin the Fermi level later. Around the Cu vacancy (−), its 4 nearest Se (at first 2.51 Å away) move by under 0.05 Å on average, and its 4 nearest Cu (at first 2.86 Å away) move by under 0.05 Å on average.", "The Se vacancy (+), F on Sr (+), F on Cu (2+), F on Cu (+), Se on Sr (2+), Se on Sr (+), Se on Cu (3+), Se on Cu (2+), Sr on Se (3+), Cu on F (4+), Cu on F (3+), Cu on Se (3+), Cu on Se (2+) and F on Sr (−) are left out, since each doesn't hold that charge here, and takes electrons from the valence band or from distant atoms. F on Cu (4−), F on Cu (3−), Sr on F (3−), Sr on Se (4−), Sr on Se (3−), Cu on F (2−) and Cu on F (−) are left out, since each doesn't hold that charge here, and gives electrons to the conduction band or to distant atoms. Whether a defect holds a charge was tested only in PBEsol or r²SCAN, so a state that is left out might be held with the Fermi level between r²SCAN's band edge and HSE06's. A hole or an electron in a wide orbital that is made of a band's own states is taken to move with that band's edge from r²SCAN to HSE06. The formation energies above include that change, which is 0.18 eV for the F vacancy (−) and 0.64 eV for F on Cu (−, spin 1/2)."]}, "run_times": {"this_property": ["Our DFT code, r²SCAN single point (8 atoms, 64 k-points): 6 s on 4 vCPUs (AMD EPYC).", "Our DFT code, HSE06 single point (8 atoms, 64 k-points): 15 s on 16 vCPUs (AMD EPYC).", "Our DFT code, r²SCAN single point with band energies (8 atoms, 128 k-points, bands at 4 k-points): 8 s on 4 vCPUs (AMD EPYC).", "Our DFT code, r²SCAN DFPT Γ-point phonons, permittivity and Born charges with their ground state (8 atoms, 100 k-points, further k-points of its own for the field's response): 36 s on 16 vCPUs (AMD EPYC).", "pydefect, finite-size charge corrections, 141 runs: 2 to 4 s each on 4 vCPUs, summing to 6.1 min.", "Its runs, timed or not, include those on the perfect crystal, and any on an element, but not those behind its hull of competing phases."]}}